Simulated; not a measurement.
{"formula": "MnF2", "space_group": "Pa-3", "property": "band gap", "method": {"name": "HSE06, without phonons or spin–orbit coupling", "program": "dft"}, "notes": ["Excitations within a partly filled d shell can absorb light far below this gap.", "The remaining notes are on the crystal's structure and ground state.", "r²SCAN+U can choose the wrong magnetic order, or give one to a crystal that really has none."], "caution": "The crystal's structure or ground state is in some doubt; see the notes after the results.", "structure": {"cell": {"a": 5.245}, "sites": [["Mn", "4a", 0, 0, 0], ["F", "8c", 0.3363, 0.3363, 0.3363]], "relaxed_in": "r²SCAN+U (U = 1.7 eV on Mn)", "starting_structure": "a calculated one from the Alexandria database"}, "values": {"band_gap_eV": 4.67, "gap_type": "indirect, but nearly direct", "valence_top_at": "X", "conduction_bottom_at": "Γ", "least_direct_gap_eV": 4.69, "least_direct_gap_at": "Γ", "sizes_of_the_largest_moments_within_atomic_spheres_μB": {"Mn": 4.31}}, "measured": ["Measured on MnF2 (rutile, P42/mnm): band gap 9.0 eV.", "Measured on MnF2 (phase not stated): band gap 9.9 eV (polymorph uncertain).", "Measured on MnF2 (rutile, P42/mnm): ordered moment 5 μB (for Mn).", "Measured on MnF2 (P42/mnm): ordered moment 5.12 μB (for Mn, neutron powder diffraction)."], "ground_state": {"method": "r²SCAN+U", "program": "dft", "energy_above_hull_meV_per_atom": 8, "band_gap_eV": 3.52, "magnetic_order": "antiferromagnetic"}, "notes_on_the_results": {"notes": ["The remaining notes are on the crystal's structure and ground state.", "The crystal lies 8 meV per atom above another structure of this formula, a measured one (COD 9007535) in space group P4_2/mnm."], "on_the_method": {"known_error": "We have no test on such salts of divalent manganese, and in our tests on ten ionic halides without moments, to which it gave 4 to 6 eV, HSE06 was 1.1 to 2.6 eV narrower than the measured band gap."}}, "run_times": {"this_property": ["HSE06 single point (12 atoms, 32 k-points, spin-polarised): 15 s on 16 vCPUs (AMD EPYC)."]}}